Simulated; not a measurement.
{"material": "amorphous Sn₇₂Mg₂₈ oxide", "family": "amorphous oxide semiconductors", "design": {"base": "Sn", "second": "Mg", "second_percent": 28, "third": null, "third_percent": 0, "fourth": null, "fourth_percent": 0}, "nominal_atomic_percent": {"Mg": 10.29, "O": 63.24, "Sn": 26.47}, "method": "One cell of this glass, which learned potentials quenched from the melt and DFT then relaxed. One cell's values scatter about the glass's. Springs kept the hot anions from pairing. So fast a quench leaves more disorder than a real glass has, and the composition may really crystallise or unmix. VASP then calculated the cells in r²SCAN+rVV10 at one k-point, without spin. A cell counts as relaxed if no force is over 0.15 eV/Å. A learned potential proposes how the ions follow a strain or a field, and directions in which it slides are pinned. That can leave one cell's modulus a fifth too high. The moduli are Voigt's averages, an upper bound. Neighbours are counted within 1.32 times the cation's usual distance to its three nearest anions, and their means are over the cations. The mean bond length averages each kind of bond's median. The formation energy is from the elements' crystals and molecules, whose runs had their own cutoff and k-meshes, with no correction. The electrons' responses are plain r²SCAN's. The spectrum is of independent electrons on a finer mesh, with the empty bands raised by HSE06's shift. Tauc's line is fitted where α is 30,000 to 200,000 per cm, and no gap is given where it ends well below the cells' lowest transitions. The index is at 633 nm, from ε∞ in a finite field, with that spectrum's dispersion.", "check_against_measurements": {"summary": "Against measurements on dense films and bulk glasses of oxides and oxynitrides, this method's mean error, and its root-mean-square error in a change, were: density 1% low and 5% (45 cases); Young's modulus 18% low and 21% (29 cases); index 1% high and 3% (34 cases); dielectric constant κ 3% low and 37% (76 cases); Tauc gap 13% low and 23% (31 cases, and 1 with no value). Over amorphous materials of all sorts, they were 1% high and 2% for 50 bond lengths, and 1% high and 13% for 53 coordination numbers. No formation energy or thermal conductivity was compared.", "properties": {"density": {"bar": "met", "least_change_taken_as_resolved": "12%"}, "Young's modulus": {"bar": "missed, with an error in a change of 21% (23% among films), against a bar of 11% and 64% for predicting no change", "least_change_taken_as_resolved": "26%"}, "refractive index": {"bar": "missed, with an error in a change of 4.1% among films, against a bar of 3.5% and 19% for predicting no change", "least_change_taken_as_resolved": "7%"}, "dielectric constant κ": {"bar": "missed, with an error in a change of 37% (45% among films), against a bar of 15% and 90% for predicting no change", "least_change_taken_as_resolved": "57%"}, "mean bond length": {"bar": "missed, with an error in a change of 2.7% among films, against a bar of 2% and 22% for predicting no change", "least_change_taken_as_resolved": "4%"}, "mean coordination number": {"bar": "missed, with an error in a change of 13% (15% among films), against a bar of 10% and 69% for predicting no change", "least_change_taken_as_resolved": "17%"}}}, "atoms_in_the_cell": {"Mg": 11, "O": 63, "Sn": 26}, "density_g_per_cm3": 5.881, "youngs_modulus_gpa": 141.563, "mean_coordination": 5.649, "mean_bond_length_angstrom": 2.059, "formation_energy_ev_per_atom": -2.019, "bulk_modulus_gpa": 120.564, "shear_modulus_gpa": 54.268, "failures": [], "structure_from_the_learned_potential": {"cubic_cell_side_angstrom": 10.736, "positions_angstrom": {"Mg": [[4.991, 5.048, 2.913], [4.928, 10.006, 0.137], [5.602, 10.168, 7.678], [10.679, 5.169, 5.884], [1.706, 0.15, 0.754], [4.972, 8.225, 4.815], [7.791, 3.331, 3.547], [6.214, 2.586, 8.191], [0.341, 2.909, 0.898], [0.579, 1.895, 6.484], [10.655, 8.566, 2.323]], "O": [[4.569, 1.112, 7.927], [1.625, 7.361, 2.274], [8.495, 9.722, 5.616], [7.18, 9.29, 8.277], [8.988, 6.599, 6.301], [3.586, 7.079, 5.846], [10.381, 9.412, 7.262], [8.576, 4.578, 2.004], [2.095, 2.643, 5.436], [5.29, 1.716, 4.786], [4.358, 9.619, 9.081], [0.885, 6.949, 6.105], [5.28, 3.643, 9.808], [0.728, 8.761, 4.349], [6.138, 10.5, 3.169], [1.278, 5.242, 4.135], [8.154, 7.58, 0.999], [0.346, 8.122, 0.244], [3.918, 4.424, 4.53], [7.078, 10.164, 0.476], [2.839, 4.455, 10.164], [8.262, 1.503, 4.222], [3.216, 9.814, 1.066], [6.564, 4.766, 3.972], [10.706, 3.846, 7.25], [9.438, 1.632, 1.403], [4.294, 6.3, 8.202], [7.079, 0.962, 7.016], [0.24, 0.727, 4.861], [2.08, 2.018, 0.566], [3.252, 9.011, 3.888], [2.502, 4.879, 7.026], [1.99, 8.617, 8.246], [0.499, 3.066, 2.911], [0.743, 10.516, 2.42], [0.081, 3.187, 9.764], [5.755, 5.447, 1.074], [6.757, 7.723, 3.927], [3.018, 1.271, 3.333], [1.125, 6.038, 9.033], [2.699, 0.105, 6.218], [0.431, 5.009, 1.164], [3.38, 6.889, 0.233], [4.97, 1.198, 0.687], [6.709, 2.394, 2.134], [7.701, 2.027, 9.553], [5.503, 8.405, 1.287], [9.144, 7.427, 8.91], [2.169, 2.062, 7.937], [9.23, 4.48, 4.607], [6.642, 6.638, 9.608], [9.292, 10.059, 9.639], [8.612, 4.888, 9.734], [8.969, 9.663, 2.685], [5.539, 9.718, 5.825], [6.42, 6.195, 6.382], [7.749, 4.018, 7.514], [9.58, 6.955, 3.673], [9.781, 1.446, 7.622], [1.269, 10.613, 9.595], [4.015, 6.735, 3.279], [4.976, 3.463, 6.956], [3.968, 3.408, 2.185]], "Sn": [[2.163, 7.109, 4.303], [7.884, 8.606, 9.972], [4.563, 5.232, 6.285], [7.587, 1.385, 0.655], [2.817, 10.646, 8.335], [1.424, 6.416, 0.271], [9.82, 0.726, 3.21], [9.997, 8.297, 5.633], [4.979, 1.463, 2.774], [7.759, 6.117, 4.692], [0.18, 8.932, 9.16], [2.383, 3.382, 3.646], [4.746, 5.651, 10.019], [3.612, 8.128, 1.9], [3.813, 2.81, 0.2], [10.304, 5.045, 2.974], [7.679, 5.615, 0.576], [1.933, 10.523, 4.253], [8.67, 10.559, 7.601], [7.868, 6.001, 8.024], [2.383, 6.834, 7.589], [3.777, 1.988, 6.301], [1.555, 3.909, 8.581], [6.839, 0.284, 5.094], [9.214, 3.134, 8.596], [7.138, 8.902, 2.34]]}}, "structure_relaxed_by_dft": {"cubic_cell_side_angstrom": 10.719, "positions_angstrom": {"Mg": [[4.977, 5.025, 2.908], [4.935, 9.988, 0.134], [5.597, 10.141, 7.669], [10.661, 5.16, 5.874], [1.706, 0.14, 0.748], [4.961, 8.217, 4.806], [7.767, 3.33, 3.573], [6.21, 2.588, 8.174], [0.333, 2.892, 0.898], [0.569, 1.883, 6.472], [10.638, 8.559, 2.317]], "O": [[4.565, 1.108, 7.931], [1.618, 7.343, 2.261], [8.473, 9.693, 5.607], [7.176, 9.256, 8.258], [8.979, 6.595, 6.298], [3.585, 7.063, 5.827], [10.373, 9.39, 7.24], [8.55, 4.576, 2.008], [2.082, 2.634, 5.43], [5.275, 1.711, 4.783], [4.349, 9.591, 9.07], [0.887, 6.93, 6.082], [5.275, 3.65, 9.777], [0.74, 8.744, 4.335], [6.133, 10.492, 3.156], [1.273, 5.216, 4.114], [8.155, 7.564, 1.005], [0.343, 8.1, 0.241], [3.903, 4.407, 4.514], [7.071, 10.155, 0.473], [2.827, 4.462, 10.155], [8.253, 1.51, 4.223], [3.237, 9.823, 1.081], [6.535, 4.766, 3.998], [10.681, 3.839, 7.239], [9.4, 1.643, 1.396], [4.287, 6.287, 8.183], [7.066, 0.959, 7.017], [0.235, 0.71, 4.863], [2.082, 2.006, 0.556], [3.258, 8.996, 3.875], [2.497, 4.867, 7.007], [1.99, 8.603, 8.211], [0.471, 3.024, 2.913], [0.746, 10.503, 2.411], [0.084, 3.182, 9.753], [5.735, 5.429, 1.077], [6.743, 7.716, 3.92], [3.011, 1.268, 3.332], [1.119, 6.038, 9.015], [2.69, 0.093, 6.212], [0.456, 4.98, 1.176], [3.374, 6.898, 0.217], [4.99, 1.204, 0.672], [6.679, 2.422, 2.151], [7.679, 2.036, 9.544], [5.508, 8.385, 1.283], [9.142, 7.416, 8.898], [2.169, 2.055, 7.933], [9.21, 4.474, 4.604], [6.626, 6.635, 9.588], [9.283, 10.044, 9.623], [8.609, 4.886, 9.729], [8.963, 9.658, 2.694], [5.53, 9.708, 5.812], [6.413, 6.198, 6.386], [7.731, 4.021, 7.507], [9.563, 6.953, 3.675], [9.759, 1.445, 7.609], [1.268, 10.586, 9.58], [4.006, 6.712, 3.263], [4.967, 3.456, 6.943], [3.942, 3.407, 2.163]], "Sn": [[2.163, 7.083, 4.286], [7.876, 8.596, 9.963], [4.567, 5.222, 6.26], [7.54, 1.404, 0.665], [2.813, 10.624, 8.319], [1.424, 6.397, 0.268], [9.817, 0.752, 3.2], [9.985, 8.284, 5.607], [4.963, 1.457, 2.771], [7.741, 6.12, 4.696], [0.182, 8.905, 9.138], [2.363, 3.363, 3.635], [4.736, 5.654, 10.002], [3.612, 8.117, 1.892], [3.81, 2.805, 0.18], [10.278, 5.033, 2.968], [7.656, 5.607, 0.579], [1.933, 10.498, 4.25], [8.663, 10.534, 7.587], [7.862, 6.001, 8.013], [2.384, 6.818, 7.566], [3.769, 1.982, 6.293], [1.553, 3.901, 8.564], [6.832, 0.292, 5.089], [9.198, 3.13, 8.587], [7.14, 8.893, 2.338]]}}, "run_times": ["melt and quench on the learned potential PET-MAD-S 1.6 (with VASP's single points, to correct its pressure), 6 runs (98 to 100 atoms): 3,033 to 6,235 s each on 16 vCPUs (AMD EPYC).", "r²SCAN+rVV10 relaxation in VASP, 6 runs (98 to 100 atoms): 297 to 685 s each on 16 vCPUs (AMD EPYC, Intel Xeon).", "r²SCAN response to a field in VASP, 4 runs (98 atoms): 1,084 to 1,848 s each on 16 vCPUs (AMD EPYC, Intel Xeon).", "r²SCAN response to a field in VASP (again, by damped steps, as the Born charges had missed their sum rule) (98 atoms): 4,999 s on 16 vCPUs (AMD EPYC).", "r²SCAN+rVV10 force constants in VASP, 4 runs (98 atoms): 616 to 1,197 s each on 16 vCPUs (AMD EPYC, Intel Xeon).", "r²SCAN+rVV10 elastic constants in VASP, with no result: 1,374 s on 16 vCPUs (AMD EPYC).", "HSE06 levels in VASP, 4 runs (98 atoms): 129 to 478 s each on 16 vCPUs (AMD EPYC, Intel Xeon).", "r²SCAN optical spectrum in VASP, 4 runs (98 atoms): 1,283 to 2,948 s each on 16 vCPUs (AMD EPYC).", "r²SCAN+rVV10 elastic constants in VASP, 5 runs (98 to 100 atoms): 979 to 1,146 s each on 16 vCPUs (AMD EPYC, Intel Xeon)."]}